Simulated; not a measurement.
{"formula": "MgMnF5", "space_group": "P-1", "property": "band gap", "method": {"name": "HSE06, without phonons or spin–orbit coupling", "program": "dft", "known_error": "In our tests on 44 magnetic insulators of 3d metals, HSE06 missed the measured gap, mostly an edge of absorption, by 0.7 eV on average, and was usually too wide."}, "notes": ["The least direct gap is taken within one spin.", "Excitations within a partly filled d shell can absorb light far below this gap.", "Coordinates of k are in the reciprocal axes of the conventional cell.", "The remaining notes are on the crystal's structure and ground state.", "r²SCAN+U can choose the wrong magnetic order, or give one to a crystal that really has none."], "caution": "The crystal's structure or ground state is in some doubt; see the notes after the results.", "values": {"band_gap_eV": 3.69, "gap_type": "between opposite spins", "valence_top_at": "zone-boundary point k = (0.5, 0, −0.5)", "conduction_bottom_at": "zone-boundary point k = (0.5, −0.5, 0.5)", "least_direct_gap_eV": 3.95, "least_direct_gap_at": "zone-boundary point k = (0.5, −0.5, 0)", "sizes_of_the_largest_moments_within_atomic_spheres_μB": {"Mn": 3.27}}, "structure": {"cell": {"a": 5.082, "b": 5.361, "c": 7.261, "alpha": 106.23, "beta": 97.05, "gamma": 109.43}, "sites": [["Mg", "2i", 0.4671, 0.2563, 0.7787], ["Mn", "1a", 0, 0, 0], ["Mn", "1g", 0, 0.5, 0.5], ["F", "2i", 0.1342, 0.8994, 0.7337], ["F", "2i", 0.1958, 0.3894, 0.6682], ["F", "2i", 0.2588, 0.8797, 0.11], ["F", "2i", 0.3012, 0.3429, 0.0405], ["F", "2i", 0.3343, 0.6798, 0.4276]], "relaxed_in": "r²SCAN+U (U = 1.7 eV on Mn)", "starting_structure": "a calculated one from the Materials Project"}, "ground_state": {"method": "r²SCAN+U", "program": "dft", "energy_above_hull_meV_per_atom": 34, "band_gap_eV": 1.85, "magnetic_order": "ferrimagnetic"}, "notes_on_the_results": {"notes": ["The valence top is in the spin of the negative moments, and the conduction bottom in the other.", "The remaining notes are on the crystal's structure and ground state.", "Learned potentials relaxed some other structures of this formula and put them higher, and DFT didn't calculate them, so one may still be lower.", "Its opposed Mn moments are equal, as in an antiferromagnet, and it counts as ferrimagnetic only because no symmetry relates their sites."]}, "run_times": {"this_property": ["HSE06 single point with band energies (14 atoms, 48 k-points, bands at 4 k-points, spin-polarised): 33 s on 16 vCPUs (AMD EPYC)."]}}